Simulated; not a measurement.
{"formula": "SrZnSbI", "space_group": "R-3m", "property": "electric field gradients and quadrupole couplings", "method": {"name": "r²SCAN+rVV10", "program": "dft", "known_error": "In our tests on 74 crystals, 83 quadrupole couplings of various elements lay typically 10% from the measured ones, and within 25% four times in five, though small ones can be far off."}, "notes": ["The gradients are for atoms at rest. Vzz is the tensor's principal value of largest size. A coupling is the size of eQVzz/h, for the isotope's tabulated quadrupole moment Q (Stone, IAEA, INDC(NDS)-0833, 2021).", "Spin–orbit coupling is left out, which can move the gradients at and beside Sb and I. In our tests it moved some heavy elements' by next to nothing, and Bi's in Bi₂Se₃ by over half.", "The remaining notes are on the crystal's structure and ground state.", "With spin–orbit coupling a gap in r²SCAN+rVV10 is usually too narrow, so it needn't be nearer the real one than the gap without."], "caution": "The crystal's structure or ground state is in some doubt; see the notes after the results.", "structure": {"cell": {"a": 4.534, "c": 44.695}, "sites": [["Sr", "6c", 0, 0, 0.0857], ["Zn", "6c", 0, 0, 0.3104], ["Sb", "6c", 0, 0, 0.3725], ["I", "6c", 0, 0, 0.2049]], "relaxed_in": "r²SCAN+rVV10", "starting_structure": "a calculated one from the Alexandria database"}, "values": {"sites": {"Sr": {"Vzz_1e21_V_per_m2": -0.25, "asymmetry": 0.0, "isotope": "87Sr", "quadrupole_coupling_size_MHz": 1.85, "highest_NQR_line_MHz": 0.308}, "Zn": {"Vzz_1e21_V_per_m2": 0.72, "asymmetry": 0.0, "isotope": "67Zn", "quadrupole_coupling_size_MHz": 2.14, "highest_NQR_line_MHz": 0.641}, "Sb": {"Vzz_1e21_V_per_m2": -7.7, "asymmetry": 0.0, "isotope": "121Sb", "quadrupole_coupling_size_MHz": 101, "highest_NQR_line_MHz": 30.3}, "I": {"Vzz_1e21_V_per_m2": 2.43, "asymmetry": 0.0, "Vzz_axis": "along c", "isotope": "127I", "quadrupole_coupling_size_MHz": 40.4, "highest_NQR_line_MHz": 12.1}}}, "ground_state": {"method": "r²SCAN+rVV10", "program": "dft", "energy_above_hull_meV_per_atom": 17, "magnetic_order": "none"}, "notes_on_the_results": {"notes": ["By Löwdin's projections, I's p orbital along the axis of Vzz holds 1.77 electrons, and the two across it 1.77 each on average. These counts move charge from anions to cations, so they compare only between sites with like neighbours, and to about 0.03 electron. In our tests an imbalance of under 0.2 electron followed the gradient poorly.", "The remaining notes are on the crystal's structure and ground state.", "In r²SCAN+rVV10, a gap as narrow as this crystal's is often half the real one, or less."]}, "run_times": {"this_property": ["r²SCAN+rVV10 single point with electric field gradients (8 atoms, 128 k-points): 22 s on 4 vCPUs (Intel Xeon).", "r²SCAN+rVV10 single point (8 atoms, 128 k-points): 22 s on 4 vCPUs (Intel Xeon).", "Together these used 2.9 vCPU-minutes."]}}